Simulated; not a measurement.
{"material": "amorphous Ti₆₄Nb₂₂Hf₁₄ oxide", "family": "optical oxide films and glasses", "design": {"base": "Ti", "second": "Hf", "second_percent": 14, "third": "Nb", "third_percent": 22, "fourth": null, "fourth_percent": 0}, "nominal_atomic_percent": {"Hf": 4.5, "Nb": 7.07, "O": 67.85, "Ti": 20.58}, "method": "The learned potential PET-MAD-S 1.6 cooled 6 melts of about 100 atoms (starting temperature 3000 to 3400 K) at 65 to 75 K/ps, with its pressure corrected to DFT's, to 45% of their starting temperature, and then to 300 K in a few ps. r²SCAN+rVV10 then relaxed each glass's atoms and volume at 0 K. Springs kept the hot anions from pairing. So fast a quench leaves more disorder than a real glass has, and the composition may really crystallise or unmix. VASP then calculated the cells in r²SCAN+rVV10 at one k-point, without spin. A cell counts as relaxed if no force is over 0.15 eV/Å. A learned potential proposes how the ions follow a strain or a field, and directions in which it slides are pinned. That can leave one cell's modulus a fifth too high. The moduli are Voigt's averages, an upper bound. Neighbours are counted within 1.32 times the cation's usual distance to its three nearest anions, and their means are over the cations. The mean bond length averages each kind of bond's median. The formation energy is from the elements' crystals and molecules, whose runs had their own cutoff and k-meshes, with no correction. The electrons' responses are plain r²SCAN's. The spectrum is of independent electrons on a finer mesh, with the empty bands raised by HSE06's shift. Tauc's line is fitted where α is 30,000 to 200,000 per cm, and no gap is given where it ends well below the cells' lowest transitions. The index is at 633 nm, from ε∞ in a finite field, with that spectrum's dispersion.", "check_against_measurements": {"summary": "Against measurements on dense films and bulk glasses of oxides and oxynitrides, this method's mean error, and its root-mean-square error in a change, were: density 1% low and 5% (45 cases); Young's modulus 18% low and 21% (29 cases); index 1% high and 3% (34 cases); dielectric constant κ 3% low and 37% (76 cases); Tauc gap 13% low and 23% (31 cases, and 1 with no value). Over amorphous materials of all sorts, they were 1% high and 2% for 50 bond lengths, and 1% high and 13% for 53 coordination numbers. No formation energy or thermal conductivity was compared.", "properties": {"density": {"bar": "met", "least_change_taken_as_resolved": "12%"}, "Young's modulus": {"bar": "missed, with an error in a change of 21% (23% among films), against a bar of 11% and 64% for predicting no change", "least_change_taken_as_resolved": "26%"}, "refractive index": {"bar": "missed, with an error in a change of 4.1% among films, against a bar of 3.5% and 19% for predicting no change", "least_change_taken_as_resolved": "7%"}, "dielectric constant κ": {"bar": "missed, with an error in a change of 37% (45% among films), against a bar of 15% and 90% for predicting no change", "least_change_taken_as_resolved": "57%"}, "Tauc gap": {"bar": "missed, with an error in a change of 23%, against a bar of 9% and 39% for predicting no change", "least_change_taken_as_resolved": "26%"}, "mean bond length": {"bar": "missed, with an error in a change of 2.7% among films, against a bar of 2% and 22% for predicting no change", "least_change_taken_as_resolved": "4%"}, "mean coordination number": {"bar": "missed, with an error in a change of 13% (15% among films), against a bar of 10% and 69% for predicting no change", "least_change_taken_as_resolved": "17%"}}}, "density_g_per_cm3": {"mean": 4.913, "standard_error": 0.082, "cells": 6}, "youngs_modulus_gpa": {"mean": 116.169, "standard_error": 3.97, "cells": 6}, "refractive_index": {"mean": 2.331, "standard_error": 0.016, "cells": 4}, "static_dielectric_constant": {"mean": 26.397, "standard_error": 0.734, "cells": 4}, "tauc_gap_ev": {"mean": 4.129, "standard_error": 0.027, "cells": 4}, "mean_coordination": {"mean": 5.798, "standard_error": 0.052, "cells": 6}, "mean_bond_length_angstrom": {"mean": 1.972, "standard_error": 0.004, "cells": 6}, "formation_energy_ev_per_atom": {"mean": -3.241, "standard_error": 0.01, "cells": 6}, "reuss_lower_bound_on_youngs_modulus_gpa": 103.021, "neighbours": {"Hf": {"O": {"number": 6.519, "median_distance_angstrom": 2.104}}, "Nb": {"O": {"number": 5.81, "median_distance_angstrom": 1.969}}, "O": {"Hf": {"number": 0.432, "median_distance_angstrom": 2.104}, "Nb": {"number": 0.6, "median_distance_angstrom": 1.969}, "Ti": {"number": 1.717, "median_distance_angstrom": 1.94}}, "Ti": {"O": {"number": 5.637, "median_distance_angstrom": 1.94}}}, "spectrum": {"note": "Near and below the gap it includes the defect states that so fast a quench leaves.", "photon_energy_ev": [3.1, 3.6, 4.1, 4.6, 5.1, 5.6, 6.1, 6.6, 7.1], "epsilon_2": [0.0, 0.0, 0.02, 1.24, 4.086, 5.864, 6.445, 6.211, 5.859]}, "notes_on_the_results": {"remarks": ["HSE06's highest filled and lowest empty levels at Γ, which may be a defect's, lie 4.16, 4.06, 4.27, 4.25 eV apart in the cells. It puts the six levels on each side of the gap 1.16 eV further apart, on average, than r²SCAN does.", "Tauc's line is fitted to the cells' mean r²SCAN spectrum of independent electrons, raised by that much, where α is 30,000 to 200,000 cm⁻¹. α first reaches 10,000 cm⁻¹ at 4.30 eV and 100,000 cm⁻¹ at 4.65 eV.", "The cells' own indices are 2.321, 2.352, 2.290, 2.361, and those cells' mean density is 4.895 g/cm³."]}, "run_times": ["melt and quench on the learned potential PET-MAD-S 1.6 (with VASP's single points, to correct its pressure), 6 runs (99 to 103 atoms): 9,318 to 10,153 s each on 4 vCPUs (AMD EPYC).", "r²SCAN+rVV10 relaxation in VASP, 6 runs (99 to 103 atoms): 413 to 1,460 s each on 16 vCPUs (AMD EPYC, Intel Xeon).", "r²SCAN response to a field in VASP, 4 runs (99 to 103 atoms): 1,670 to 3,171 s each on 16 vCPUs (AMD EPYC, Intel Xeon).", "r²SCAN response to a field in VASP (again, by damped steps, as the Born charges had missed their sum rule) (103 atoms): 3,724 s on 16 vCPUs (Intel Xeon).", "r²SCAN+rVV10 force constants in VASP, 4 runs (99 to 103 atoms): 898 to 1,742 s each on 16 vCPUs (AMD EPYC).", "r²SCAN+rVV10 elastic constants in VASP, 6 runs (99 to 103 atoms): 1,043 to 2,663 s each on 16 vCPUs (AMD EPYC, Intel Xeon).", "HSE06 levels in VASP, 4 runs (99 to 103 atoms): 226 to 417 s each on 16 vCPUs (AMD EPYC, Intel Xeon).", "r²SCAN optical spectrum in VASP, 4 runs (99 to 103 atoms): 618 to 1,084 s each on 16 vCPUs (AMD EPYC, Intel Xeon)."]}